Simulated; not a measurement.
{"formula": "V4Mo3Sn", "space_group": "P4/mmm", "property": "orbital make-up of the electronic states", "method": {"name": "r²SCAN, with Löwdin's projections of the states", "program": "our DFT code", "known_error": "In our tests on 61 crystals, our DFT code and VASP agreed within 0.05 eV on a centre and 1 point on a share nine times in ten, but another choice of orbitals often changes a share by 10 to 60% of itself, and typically moves a centre by 0.1 eV, or by 0.3 for an early metal's d and 0.7 for a metal's p."}, "notes": ["Our DFT code projects the states on free atoms' orbitals, made orthogonal by Löwdin's method, and our own script averages over energy, so counts and shares are approximate.", "A shell's centre is the mean energy of the middle 80% of its filled states, over all its element's atoms, and its marks are the means around their 10% and 90% points. Its count includes its share of the bonds, so a formally empty shell has one too.", "Energies are from the Fermi level, and states are counted down to −17 eV. A shell may have gaps between its marks, so its centre is a mean and needn't be a level. Weight in a distant band can pull a mark far out, and the centre too.", "Densities of states are of both spins, and are converged to about 5%, except beside narrow peaks and in dips. Those at the Fermi level are averaged over about 0.1 eV, so beside a steep edge they take in its tail.", "The rest of the states lies in shells that aren't named, such as most elements' outer s, or in no orbital, as between the atoms. Most metals' empty p shells aren't projected on, so their neighbours' counts and shares take in part of that weight.", "These states are calculated without spin–orbit coupling, which would split Sn 5p."], "values": {"filled_shells": {"V 3d": {"electrons_per_atom": 3.9, "centre_eV": -1.8, "lower_mark_eV": -3.8, "upper_mark_eV": -0.4}, "Mo 4d": {"electrons_per_atom": 5.4, "centre_eV": -2.32, "lower_mark_eV": -4.1, "upper_mark_eV": -0.8}, "Sn 5s": {"electrons_per_atom": 1.3, "centre_eV": -8.84, "lower_mark_eV": -9.6, "upper_mark_eV": -4.8}, "Sn 5p": {"electrons_per_atom": 3.1, "centre_eV": -3.81, "lower_mark_eV": -5.5, "upper_mark_eV": -1.4}}, "states_at_the_fermi_level_per_eV_per_atom": 0.52, "mean_states_per_eV_per_atom_in_ranges_from_the_fermi_level": {"−1.5 to 0 eV": 1.01, "−0.3 to 0 eV": 0.56, "0 to 0.3 eV": 0.79, "0 to 1.5 eV": 0.82}, "shares_at_the_fermi_level_percent": {"V 3d": 64, "Mo 4d": 18, "Sn 5p": 4, "Sn 5s": 1, "the rest": 13}, "states_at_the_fermi_level_per_eV_per_atom_of_its_element": {"V 3d": 0.67, "Mo 4d": 0.26, "Sn 5s": 0.022, "Sn 5p": 0.17}}, "structure": {"cell": {"a": 4.392, "c": 6.214}, "sites": [["V", "4i", 0, 0.5, 0.2326], ["Mo", "1a", 0, 0, 0], ["Mo", "1b", 0, 0, 0.5], ["Mo", "1c", 0.5, 0.5, 0], ["Sn", "1d", 0.5, 0.5, 0.5]], "relaxed_in": "r²SCAN", "starting_structure": "a calculated one from the Alexandria database"}, "ground_state": {"method": "r²SCAN", "program": "our DFT code", "energy_above_hull_meV_per_atom": 61, "magnetic_order": "none"}, "notes_on_the_results": {"notes": ["Within 1.5 eV of the Fermi level the density of states, per eV and atom and averaged over about 0.1 eV, is highest (1.44) at −0.45 eV. Within 1.5 eV of the Fermi level it is lowest (0.49) at −0.05 eV."]}, "run_times": {"this_property": ["Our DFT code, r²SCAN single point with density of states (8 atoms, 384 k-points, 2,475-point k-mesh for the density of states): 13 s on 16 vCPUs (AMD EPYC)."]}}